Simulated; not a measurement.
{"title": "Solution and diffusion of H in amorphous Ta₃₆Si₁₄N₅₀", "host": "amorphous Ta₃₆Si₁₄N₅₀", "guest": "H", "method": "Plane-wave PAW DFT in VASP 6.6.1, as means over periodic cells of 100 to 120 atoms that learned potentials quenched. The learned potential PET-MAD-S 1.6 mapped the guest's sites and hops. r²SCAN chose among them, and relaxed the lowest site and the highest saddle. PBEsol and RPBE are single points on those structures, scaled to their own volumes of the host, and may themselves prefer others. The searches, relaxations and vibrations used 400 eV, the k-point (¼, ¼, ¼), Gaussian smearing of 0.15 eV and, for most elements, cheaper PAW files. The final single points used 500 eV, a shifted 2×2×2 mesh and smearing of 0.1 eV, extrapolated to none, with the files H_GW, N_GW_new, Si, Ta_pv. Atoms were moved without spin. r²SCAN's final run was repeated from starting moments for the glass alone, and for another structure if that or a rough test of its own gained over 0.01 eV. The lower counts, and the other methods have no spin. r²SCAN favours moments, so a few μB in a cell needn't mean that the real glass is magnetic. The potential's own forces on the glass alone were subtracted from it, and we added weak springs against the glass's rearrangements, which it puts too low. Sites and tops were ranked by DFT's single points, less the potential's estimate of their further relaxation, and it also chose the steps of DFT's relaxations. The highest saddle was converged on DFT's forces, has a negative curvature along its mode, and was relaxed to both sides. The energies of the other sites and tops are r²SCAN's single points at structures that the potential relaxed, and so are too high, and can lie over the converged saddle. The chain's neighbours and jumps are all the potential's, and its sample of places is spread evenly over the potential's ranking.", "lab_check": "This sort of case hasn't been checked against measurements. For H in metallic glasses, the same calculation mostly gave barriers that were too high, by 30 to 80%, and too low a D.", "known_errors": "Six cells with H, O or F were repeated in r²SCAN in four ways: on a 3×3×3 mesh, at 600 eV with more exact PAW files, relaxed on the final settings, and in a second program (our DFT code). The activation energy of diffusion moved by at most 0.08 eV or 6%, and the solution energy by at most 0.03 eV or 14% for H, and 0.11 eV or 3% for O and F. The search can err by more. A harder map, from another seed, changed neither energy in three cells with H. In six with O or F it left the solution energy alone, and changed the activation energy by −7 to +3%, or once by −13% through a fall of the glass's own. In three with Cl it moved the solution energy by −0.9 to +0.2 eV (up to 70%), and the activation energy by −8 to +39%. Relaxing four more sites in DFT gave a lower total energy in 2 of 12 cells with O or F, by 8 and 24% of the activation energy, perhaps through falls of the glass's own. No other guest had these tests. They came before a further search, with the guest in each host atom's place, which a cell names if it had it. Between the cells of one glass, the activation energy of diffusion has a standard deviation of about 15%. The solution energy's is 0.06 eV for H in alloys and 0.2 eV in nitrides and carbides (of a typical 0.4 eV), 0.2 to 0.3 eV for N, O and F (about 10%), 0.3 to 0.4 eV for B, C and Cl (35 to 50%), and 0.2, 0.45 and 0.7 eV for He, S and Ar (about 20%). Br's is 0.7 eV, as large as its typical value. A smaller difference between two hosts may be chance.", "the_host": {"cells": "3 periodic cells with no surface, chosen from four or five for a low energy and no strong Bragg peak, though so small a cell can be partly ordered or demixed. Learned potentials quenched them from the melt (NEP89, under 1 GPa, at about 500 K/ps; PET-MAD-S 1.6 at about 200 K/ps), with springs to keep hot anions from pairing. The learned PET-MAD-S 1.6 annealed each briefly and kept whichever of 320 or more local disturbances, swaps of unlike atoms among them, lowered it, and r²SCAN relaxed it to about zero stress, in our DFT code, which also gave its density and modulus. Such a glass can still settle further, and a deposited film can be more porous, less pure or crystalline.", "atoms_in_a_cell": {"N": 56, "Si": 16, "Ta": 40}, "density_g_cm3": 10.23, "rough_bulk_modulus_GPa": 190.0, "N_within_2.2_Å_of_a_Si_by_cell": [2.3, 2.4, 2.4]}, "definitions": "The guest is one added, neutral atom in a cell of fixed size. No atom is taken out, so a slow reaction with the film could end lower. Its solution energy is that of the lowest site found, over the glass and one atom's share of H₂ gas, in the same method. The activation energy of permeation is that of the highest saddle on the lowest chain of hops found that repeats without end, in whichever direction is easiest, from the same zero, and can be negative. That of diffusion is the difference of the two. Both are for a dilute guest that has found the lowest site, with no pores, surfaces or other guests, and none of the three includes vibrations. A chain restores the glass once in each period, so any easier way that leaves it changed, as by trading places with its atoms, is missed. Sites at which the potential shows that the glass has had a fall of its own aren't used. Where DFT still finds that the glass's moves at the site or the saddle lower it without the guest, that energy counts from the lower glass. The guest's own damage can hide such a fall, and none is taken out of the total energies of the chain and the other places. Vibrations are the guest's own, harmonic, with the host held, and at the saddle the two highest count. All three can be real there, since the unstable mode also moves the host. A zero-point term is to be added to its energy. D can be off by several orders of magnitude, and by most when cold. It's the chain's mean squared jump times the quantum harmonic rate from the lowest site over the highest saddle, with no tunnelling, no other sites filled and no other saddles. Its mean over the cells is geometric. A partial volume comes from the rise in pressure and the host's rough bulk modulus, and so does the estimated change at a relaxed volume, which isn't included in any value. Neighbours are at most 15% farther than the nearest atom, or 28% once each distance is divided by the sum of the two covalent radii. atoms_near gives the x, y and z from the guest, in Å, of the atoms within 3.4 Å. Charges are Bader's.", "means_over_the_cells": {"solution_energy_eV": {"r²SCAN": -0.55, "PBEsol": -0.53, "RPBE": -0.28}, "activation_energy_of_permeation_eV": {"r²SCAN": 1.21, "PBEsol": 0.95, "RPBE": 1.27}, "activation_energy_of_diffusion_eV": {"r²SCAN": 1.76, "PBEsol": 1.49, "RPBE": 1.55}, "zero-point_terms_eV": {"r²SCAN": {"solution_energy": 0.1, "activation_energy_of_permeation": 0.06, "activation_energy_of_diffusion": -0.04}}, "log10_of_D_in_m²_per_s": {"25 °C": {"r²SCAN": -35.7, "PBEsol": -31.2, "RPBE": -32.2, "spread": 4.6}, "100 °C": {"r²SCAN": -29.8, "PBEsol": -26.2, "RPBE": -26.9, "spread": 3.7}, "400 °C": {"r²SCAN": -19.3, "PBEsol": -17.2, "RPBE": -17.7, "spread": 2.0}}, "log10_of_the_ideal_gas's_pressure_in_bar_that_half_fills_the_lowest_site": {"25 °C": {"r²SCAN": -9.7, "PBEsol": -9.3, "RPBE": -0.6, "spread": 9.1}, "100 °C": {"r²SCAN": -6.4, "PBEsol": -6.0, "RPBE": 0.9, "spread": 7.3}, "400 °C": {"r²SCAN": -0.3, "PBEsol": -0.1, "RPBE": 3.7, "spread": 4.0}}}, "methods_agree_on_the_sign_of": {"solution_energy": true, "activation_energy_of_permeation": true}, "methods'_spread_as_a_%_of_the_activation_energy_of_diffusion": 15, "by_cell": {"cell 1": {"search": "On the potential, 450 starts, 100 shakes of the lower sites and 363 rough paths gave sites at 147 places over 1 Å apart, and 48 saddles. No saddles were found to join 5 of the paths that were refined, which count by their highest points.", "solution_energy_eV": {"r²SCAN": -0.84, "PBEsol": -0.8, "RPBE": -0.57}, "activation_energy_of_permeation_eV": {"r²SCAN": 1.51, "PBEsol": 1.36, "RPBE": 1.55}, "activation_energy_of_diffusion_eV": {"r²SCAN": 2.35, "PBEsol": 2.16, "RPBE": 2.12}, "r²SCAN": {"lowest_site": {"neighbours_Å": "Ta 1.85, Ta 1.86", "charge_e": -0.46, "cell's_moment_μB": {"with_the_guest": 0.0, "glass_alone": 0.0}, "wavenumbers_per_cm": "936, 1305, 1652", "partial_volume_Å³": 2.2, "estimated_change_at_a_relaxed_volume_eV": -0.02, "host's_largest_move_Å": "Ta 0.13", "without_the_guest": "the glass relaxes back", "atoms_near": "Ta 0.37 1.05 -1.48; Ta -1.83 -0.30 0.08; N 0.71 2.23 0.49; N 1.54 -0.94 -1.59; N -1.13 -1.87 -1.06; N -1.61 1.34 1.56; N 0.80 -0.10 2.49; Si -0.85 0.21 2.71; Ta 2.06 1.27 1.83; N -1.71 -1.21 2.29; Ta -1.30 2.87 -0.03; Ta -0.13 -1.51 -2.80; Si -2.41 1.34 -1.76"}, "highest_saddle": {"neighbours_Å": "Si 1.56, Ta 1.81, Ta 1.84", "charge_e": -0.8, "cell's_moment_μB": {"with_the_guest": 0.0, "glass_alone": 0.0}, "wavenumbers_per_cm": "753i, 1687, 2025", "partial_volume_Å³": 5.8, "estimated_change_at_a_relaxed_volume_eV": -0.05, "host's_largest_move_Å": "Si 0.21", "without_the_guest": "the glass relaxes back", "atoms_near": "Si 1.40 0.55 0.42; Ta -0.64 0.53 -1.61; Ta -0.82 -0.60 1.54; N -2.26 -0.49 -0.02; N 1.24 0.24 -2.35; Si -1.69 -1.80 -1.05; Ta 0.63 -2.87 -0.04; Si -0.28 2.29 1.90; Ta 1.79 -1.02 2.31; N 0.04 -2.39 1.99; N -1.46 2.38 -1.47"}, "total_energies_over_the_lowest_site's_on_the_searches'_settings_eV": {"an_even_sample_of_the_places": [["1 N", 0.77], ["1 Si, 3 Ta", 1.19], ["3 Ta", 1.2], ["1 N, 1 Ta", 1.36], ["1 N, 2 Ta", 1.49], ["1 N, 2 Ta", 1.83], ["1 N, 2 Ta", 1.85], ["1 N, 2 Ta", 1.86], ["1 N, 3 Ta", 2.17], ["1 N, 2 Ta", 2.55]], "one_period_of_the_chain": [{"from": "1 Si, 3 Ta", "site_eV": 1.19, "jump_Å": 2.7, "through": "1 Si, 2 Ta", "converged_saddle_eV": 2.3}, {"from": "1 Si, 2 Ta", "site_eV": 1.17, "jump_Å": 2.1, "through": "1 Si, 3 Ta", "top_eV": 1.61}, {"from": "2 Ta", "site_eV": 1.11, "jump_Å": 1.2, "through": "1 Si, 2 Ta", "top_eV": 1.37}, {"from": "1 Si, 2 Ta", "site_eV": 1.35, "jump_Å": 1.8, "through": "1 Si, 2 Ta", "top_eV": 1.81}, {"from": "1 Si, 3 Ta", "site_eV": 1.32, "jump_Å": 1.0, "through": "2 Si, 2 Ta", "top_eV": 1.5}, {"from": "1 Si, 2 Ta", "site_eV": 1.47, "jump_Å": 2.0, "through": "1 Si, 3 Ta", "rough_path's_top_eV": 1.71}, {"from": "1 Si, 2 Ta", "site_eV": 1.62, "jump_Å": 1.0, "through": "1 Si, 3 Ta", "top_eV": 1.58}, {"from": "1 Si, 2 Ta", "site_eV": 1.56, "jump_Å": 2.6, "through": "1 Si, 2 Ta", "top_eV": 1.93}, {"from": "1 Si, 3 Ta", "site_eV": 1.22, "jump_Å": 1.2, "through": "1 N, 1 Si, 2 Ta", "top_eV": 1.3}, {"from": "1 N, 2 Ta", "site_eV": 1.24, "jump_Å": 2.1, "through": "1 N, 2 Ta", "top_eV": 1.41}, {"from": "1 Si, 1 Ta", "site_eV": 1.09, "jump_Å": 0.7, "through": "1 Si, 1 Ta", "top_eV": 1.15}, {"from": "1 Si, 1 Ta", "site_eV": 1.15, "jump_Å": 1.8, "through": "1 Si, 2 Ta", "top_eV": 1.22}, {"from": "3 Ta", "site_eV": 0.87, "jump_Å": 1.5, "through": "1 Si, 2 Ta", "top_eV": 1.25}, {"from": "1 Si, 3 Ta", "site_eV": 1.24, "jump_Å": 2.3, "through": "1 N, 3 Ta", "top_eV": 1.95}, {"from": "1 N, 2 Ta", "site_eV": 1.78, "jump_Å": 0.2, "through": "1 N, 2 Ta", "top_eV": 1.75}, {"from": "1 N, 2 Ta", "site_eV": 1.73, "jump_Å": 2.6, "through": "1 Ta", "top_eV": 1.75}, {"from": "2 Ta", "site_eV": 0.07, "jump_Å": 2.0, "through": "1 N, 2 Ta", "top_eV": 1.18}, {"from": "1 N, 1 Si, 3 Ta", "site_eV": 1.0, "jump_Å": 1.9, "through": "1 N, 1 Si, 4 Ta", "top_eV": 1.11}, {"from": "1 Si, 2 Ta", "site_eV": 0.95, "jump_Å": 2.0, "through": "2 Ta", "top_eV": 1.64}]}}}, "cell 2": {"search": "On the potential, 450 starts, 100 shakes of the lower sites and 320 rough paths gave sites at 144 places over 1 Å apart, and 48 saddles. No saddles were found to join 2 of the paths that were refined, which count by their highest points.", "solution_energy_eV": {"r²SCAN": -0.21, "PBEsol": -0.29, "RPBE": 0.02}, "activation_energy_of_permeation_eV": {"r²SCAN": 1.1, "PBEsol": 0.81, "RPBE": 1.14}, "activation_energy_of_diffusion_eV": {"r²SCAN": 1.31, "PBEsol": 1.09, "RPBE": 1.12}, "r²SCAN": {"lowest_site": {"neighbours_Å": "Si 1.63, Ta 1.89", "charge_e": -0.62, "cell's_moment_μB": {"with_the_guest": 0.0, "glass_alone": 0.0}, "wavenumbers_per_cm": "786, 1419, 1517", "partial_volume_Å³": 0.2, "estimated_change_at_a_relaxed_volume_eV": 0.0, "host's_largest_move_Å": "N 0.40", "without_the_guest": "the glass relaxes to another state, at -0.01 eV on the searches' settings", "atoms_near": "Si -1.33 -0.89 0.26; Ta 1.19 -1.03 1.05; N -1.88 -0.72 -1.42; N 1.55 -1.62 -1.10; N 0.62 0.38 2.48; N 2.61 0.43 0.26; Si -1.25 0.59 -2.35; Si 0.54 2.81 0.53; Si -2.29 0.48 1.80; Si -1.15 2.54 -1.10; N 0.22 0.09 -3.13; Si 0.89 -1.49 -2.68; Si -0.44 1.76 2.67"}, "highest_saddle": {"neighbours_Å": "Si 1.55, Ta 1.79", "charge_e": -0.72, "cell's_moment_μB": {"with_the_guest": 0.0, "glass_alone": 0.0}, "wavenumbers_per_cm": "591i, 1412, 2055", "partial_volume_Å³": 2.1, "estimated_change_at_a_relaxed_volume_eV": -0.01, "host's_largest_move_Å": "Si 0.26", "without_the_guest": "the glass relaxes back", "atoms_near": "Si -1.38 0.61 0.37; Ta 1.38 0.51 1.01; N 1.75 -0.11 -1.09; N -1.80 0.76 -1.33; N -0.27 -2.33 -0.54; Ta -0.68 -1.94 1.44; N 0.67 -0.72 2.63; Ta -1.95 -1.51 -1.40; Si 1.05 -0.02 -2.65; Ta 1.84 -2.15 -0.44; N -0.17 -1.24 -2.97; Si -1.13 2.06 -2.28; N 0.90 1.96 2.47"}, "total_energies_over_the_lowest_site's_on_the_searches'_settings_eV": {"an_even_sample_of_the_places": [["4 Ta", 0.44], ["1 N, 1 Ta", 0.45], ["1 Si, 1 Ta", 0.8], ["1 Si, 1 Ta", 0.59], ["1 N, 2 Ta", 1.16], ["1 N, 3 Ta", 1.44], ["1 N, 3 Ta", 1.68], ["1 N, 2 Ta", 1.74], ["1 N, 3 Ta", 1.87], ["1 N, 1 Ta", 2.25]], "one_period_of_the_chain": [{"from": "1 N, 3 Ta", "site_eV": 1.01, "jump_Å": 2.8, "through": "1 Si, 1 Ta", "converged_saddle_eV": 1.3}, {"from": "1 Si, 1 Ta", "site_eV": 0.19, "jump_Å": 2.6, "through": "2 Si, 2 Ta", "top_eV": 1.22}, {"from": "1 Si, 1 Ta", "site_eV": 0.23, "jump_Å": 2.8, "through": "1 Si, 1 Ta", "top_eV": 0.95}, {"from": "1 Si, 1 Ta", "site_eV": 0.32, "jump_Å": 2.2, "through": "1 Si", "top_eV": 1.15}, {"from": "1 Si, 1 Ta", "site_eV": 0.77, "jump_Å": 0.2, "through": "1 Si, 1 Ta", "top_eV": 0.63}, {"from": "1 Si, 1 Ta", "site_eV": 0.64, "jump_Å": 1.7, "through": "2 Si, 1 Ta", "top_eV": 0.95}, {"from": "1 Si, 2 Ta", "site_eV": 0.38, "jump_Å": 2.1, "through": "1 Si, 3 Ta", "top_eV": 1.02}, {"from": "1 Si, 2 Ta", "site_eV": 0.67, "jump_Å": 1.3, "through": "1 Si, 3 Ta", "top_eV": 0.98}, {"from": "1 Si, 2 Ta", "site_eV": 1.01, "jump_Å": 0.2, "through": "1 Si, 2 Ta", "top_eV": 1.06}, {"from": "2 Ta", "site_eV": 0.94, "jump_Å": 1.2, "through": "1 N, 3 Ta", "top_eV": 1.04}, {"from": "4 Ta", "site_eV": 0.56, "jump_Å": 2.8, "through": "3 Ta", "rough_path's_top_eV": 0.8}, {"from": "6 Ta", "site_eV": 0.52, "jump_Å": 2.0, "through": "3 Ta", "top_eV": 0.92}, {"from": "1 N, 4 Ta", "site_eV": 0.77, "jump_Å": 0.6, "through": "1 N, 3 Ta", "top_eV": 0.93}]}}}, "cell 3": {"search": "On the potential, 450 starts, 100 shakes of the lower sites and 377 rough paths gave sites at 147 places over 1 Å apart, and 51 saddles. No saddles were found to join 2 of the paths that were refined, which count by their highest points.", "solution_energy_eV": {"r²SCAN": -0.59, "PBEsol": -0.51, "RPBE": -0.28}, "activation_energy_of_permeation_eV": {"r²SCAN": 1.03, "PBEsol": 0.7, "RPBE": 1.12}, "activation_energy_of_diffusion_eV": {"r²SCAN": 1.62, "PBEsol": 1.21, "RPBE": 1.39}, "r²SCAN": {"lowest_site": {"neighbours_Å": "Ta 1.83, Ta 1.90", "charge_e": -0.46, "cell's_moment_μB": {"with_the_guest": 0.0, "glass_alone": 0.0}, "wavenumbers_per_cm": "915, 1295, 1755", "partial_volume_Å³": 1.0, "estimated_change_at_a_relaxed_volume_eV": 0.0, "host's_largest_move_Å": "N 0.11", "without_the_guest": "the glass relaxes back", "atoms_near": "Ta 1.63 0.72 -0.44; Ta 0.19 -1.89 0.16; N -1.19 -1.43 -1.24; N 1.96 -0.75 1.10; N 0.75 0.23 -2.34; N 1.03 2.03 1.00; N -0.75 -1.50 1.92; N -2.41 0.72 0.80; Si -1.60 -0.01 2.19; Si -0.73 -0.61 -2.74; N -0.07 2.65 -1.42; Ta -2.81 -0.07 -1.13; N 1.68 -2.00 -1.55; N -0.47 0.78 3.17"}, "highest_saddle": {"neighbours_Å": "N 1.24, Ta 2.02", "charge_e": 0.45, "cell's_moment_μB": {"with_the_guest": 0.0, "glass_alone": 0.0}, "wavenumbers_per_cm": "1255i, 1018, 1514", "partial_volume_Å³": 0.6, "estimated_change_at_a_relaxed_volume_eV": 0.0, "host's_largest_move_Å": "N 0.37", "without_the_guest": "the glass relaxes back", "atoms_near": "N 0.77 0.95 0.18; N -0.76 -1.11 0.50; Ta -0.01 0.35 1.99; Si 0.24 -2.47 0.02; N -1.94 1.08 1.61; N 1.49 -2.03 -1.14; Ta 1.84 1.55 -1.43; N 0.16 1.29 -2.66; Ta -1.58 0.00 -2.72; N -0.91 -1.87 -2.38; Ta 0.79 2.97 0.79; Ta -2.39 -1.99 -0.73; N -2.09 1.92 -1.76; Si 3.02 -1.48 -0.41; N 3.21 0.12 -1.08"}, "total_energies_over_the_lowest_site's_on_the_searches'_settings_eV": {"an_even_sample_of_the_places": [["1 Ta", 0.63], ["2 Ta", 0.73], ["1 N, 1 Ta", 0.91], ["4 Ta", 1.18], ["1 N, 2 Ta", 1.18], ["1 N, 3 Ta", 1.42], ["1 Si, 2 Ta", 1.5], ["1 N, 2 Ta", 1.62], ["1 N, 3 Ta", 1.91], ["1 N, 2 Ta", 2.69]], "one_period_of_the_chain": [{"from": "1 N, 2 Ta", "site_eV": 1.21, "jump_Å": 1.2, "through": "2 N, 1 Ta", "converged_saddle_eV": 1.55}, {"from": "1 N, 2 Ta", "site_eV": 0.79, "jump_Å": 1.3, "through": "1 N, 2 Ta", "top_eV": 1.46}, {"from": "2 Ta", "site_eV": 0.73, "jump_Å": 2.5, "through": "1 Si, 3 Ta", "top_eV": 1.34}, {"from": "1 Si, 1 Ta", "site_eV": 1.22, "jump_Å": 1.8, "through": "1 Si, 2 Ta", "top_eV": 1.27}, {"from": "3 Ta", "site_eV": 0.68, "jump_Å": 1.9, "through": "1 N, 2 Ta", "top_eV": 1.19}, {"from": "1 N, 3 Ta", "site_eV": 1.16, "jump_Å": 0.4, "through": "3 Ta", "top_eV": 1.13}, {"from": "3 Ta", "site_eV": 1.07, "jump_Å": 1.5, "through": "2 Ta", "top_eV": 1.17}, {"from": "4 Ta", "site_eV": 0.66, "jump_Å": 1.6, "through": "4 Ta", "top_eV": 0.99}, {"from": "3 Ta", "site_eV": 0.96, "jump_Å": 1.8, "through": "1 Si, 2 Ta", "top_eV": 1.65}, {"from": "1 Si, 2 Ta", "site_eV": 1.53, "jump_Å": 0.8, "through": "1 Si, 2 Ta", "top_eV": 1.48}, {"from": "1 Si, 2 Ta", "site_eV": 1.5, "jump_Å": 2.0, "through": "1 Si, 2 Ta", "top_eV": 1.66}, {"from": "3 Ta", "site_eV": 0.63, "jump_Å": 2.3, "through": "1 Si, 2 Ta", "top_eV": 1.43}, {"from": "1 Si, 2 Ta", "site_eV": 1.2, "jump_Å": 2.5, "through": "1 Si, 1 Ta", "top_eV": 1.28}, {"from": "3 Ta", "site_eV": 0.47, "jump_Å": 1.0, "saddle": "none on the potential"}, {"from": "3 Ta", "site_eV": 0.46, "jump_Å": 2.1, "through": "1 Si, 1 Ta", "top_eV": 0.87}, {"from": "1 Si, 1 Ta", "site_eV": 0.37, "jump_Å": 1.7, "through": "1 N, 3 Ta", "top_eV": 1.56}, {"from": "1 N, 2 Ta", "site_eV": 1.23, "jump_Å": 2.2, "through": "1 N, 2 Ta", "top_eV": 1.36}]}}}}, "doubts": ["Some of these results are doubtful; see the notes after them."], "notes_on_the_results": {"doubts": ["In cell 2, the guest at another site set off a fall of the glass's own, of 0.80 eV in r²SCAN on the searches' settings, so this cell isn't fully settled. Counted from that lower glass, the site was less deep. That glass's own saddles weren't calculated, so the activation energies are unsure by about as much as the fall."]}, "run_times": ["r²SCAN relaxation of the glass alone, in VASP, 3 runs (112 atoms): 391 to 497 s each on 16 vCPUs (AMD EPYC).", "a map of the guest's sites and hops on the learned potential PET-MAD-S 1.6, 3 runs (113 atoms): 3,268 to 3,971 s each on 32 vCPUs (AMD EPYC, Intel Xeon).", "r²SCAN single points, relaxations and vibrations at the guest's sites, in VASP, 5 runs (113 atoms): 278 to 1,583 s each on 32 vCPUs (AMD EPYC, Intel Xeon).", "final r²SCAN single point without spin, in VASP, 11 runs (112 to 113 atoms): 561 to 922 s each on 32 vCPUs (AMD EPYC, Intel Xeon).", "final r²SCAN single point with spin, in VASP, 3 runs (112 atoms): 1,306 to 1,982 s each on 32 vCPUs (AMD EPYC, Intel Xeon).", "r²SCAN single points with and without spin, in VASP, 8 runs (112 to 113 atoms): 364 to 580 s each on 16 vCPUs (AMD EPYC, Intel Xeon).", "final PBEsol single point without spin, in VASP, 11 runs (112 to 113 atoms): 253 to 422 s each on 32 vCPUs (AMD EPYC, Intel Xeon).", "final RPBE single point without spin, in VASP, 11 runs (112 to 113 atoms): 288 to 490 s each on 32 vCPUs (AMD EPYC, Intel Xeon).", "r²SCAN relaxation of the glass with its guest taken out, in VASP, 11 runs (112 atoms): 291 to 1,000 s each on 16 vCPUs (AMD EPYC, Intel Xeon).", "r²SCAN single points, saddles and vibrations along the guest's chains of hops, in VASP, 3 runs (113 atoms): 2,860 to 3,424 s each on 32 vCPUs (AMD EPYC, Intel Xeon).", "r²SCAN single points of the guest's gas or crystal, in VASP (2 atoms): 302 s on 16 vCPUs (AMD EPYC).", "PBEsol single points of the guest's gas or crystal, in VASP (2 atoms): 202 s on 16 vCPUs (AMD EPYC).", "RPBE single points of the guest's gas or crystal, in VASP (2 atoms): 217 s on 16 vCPUs (AMD EPYC)."]}